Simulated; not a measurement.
{"formula": "K3Ni(CO3)(PO4)", "space_group": "Pmmn", "property": "refractive index and optical absorption", "method": {"name": "r²SCAN+U by independent particles, moved to HSE06's gap, without excitons, local fields, phonons or spin–orbit coupling", "program": "dft", "known_error": "We have no test on magnets, and in our tests on 54 other crystals with direct gaps over 1.2 eV, it missed the refractive index measured below the gap by 3% on average."}, "notes": ["In a magnet one shift for all transitions is crude, and those within an ion's own shell, which colour many such crystals, are missing.", "The onsets share the error of HSE06's gap. In our tests on 44 magnetic insulators of 3d metals, HSE06 missed the measured gap, mostly an edge of absorption, by 0.7 eV on average, and was usually too wide.", "The remaining notes are on the crystal's structure and ground state.", "In our tests on oxides of divalent Mn or Ni, the gap in r²SCAN with a U was mostly too narrow, by up to 1.8 eV.", "r²SCAN+U can choose the wrong magnetic order, or give one to a crystal that really has none."], "structure": {"origin_choice": 2, "cell": {"a": 5.568, "b": 6.727, "c": 9.433}, "sites": [["K", "2a", 0.25, 0.25, 0.0685], ["K", "4e", 0.25, 0.5107, 0.7011], ["Ni", "2b", 0.25, 0.75, 0.3451], ["C", "2b", 0.25, 0.75, 0.0815], ["P", "2a", 0.25, 0.25, 0.4184], ["O", "2b", 0.25, 0.75, 0.9464], ["O", "4e", 0.25, 0.0645, 0.3217], ["O", "4f", 0.0229, 0.25, 0.5114], ["O", "4f", 0.552, 0.25, 0.8457]], "relaxed_in": "r²SCAN+U (U = 2.4 eV on Ni)", "starting_structure": "a calculated one from the Alexandria database"}, "values": {"refractive_index_at_long_wavelengths": 1.61, "electronic_permittivity": 2.58, "refractive_index_at_589_nm": 1.62, "refractive_index_at_589_nm_by_polarisation": {"along a": 1.62, "along b": 1.58, "along c": 1.65}, "birefringence_at_long_wavelengths": 0.073, "birefringence_at_589_nm": 0.076, "abbe_number": 63, "onset_of_direct_absorption_at_1_per_μm_eV": 5.66, "onset_above_band_gap_eV": 0.05, "onset_of_direct_absorption_at_10_per_μm_eV": 5.86, "direct_absorption_at_589_nm_per_μm": 0, "efficiency_of_an_ideal_solar_cell_0.5_μm_thick_by_direct_absorption_percent": 0.0}, "ground_state": {"method": "r²SCAN+U", "program": "dft", "energy_above_hull_meV_per_atom": 0, "magnetic_order": "antiferromagnetic"}, "notes_on_the_results": {"notes": ["Every transition is moved up by 1.27 eV, which makes the least direct gap 5.63 eV, as in HSE06. That is also its band gap, to within 0.02 eV.", "The transition across r²SCAN+U's least direct gap is forbidden or nearly so: its Kane energy 2|p|²/m is under 0.01 eV. The first transition at that point whose mean Kane energy is 1 eV or more lies 2.43 eV higher.", "The polarisations' onsets lie close together: their spread, from where one reaches 1 per μm to where all do, is 0.04 eV.", "Up to 13 eV, the mean ε₂, smoothed by 0.1 eV, has 5 peaks, of which the lowest in energy and the most prominent are 0.73 at 5.9 eV, 0.78 at 6.4 eV, 3.0 at 9.0 eV and 2.4 at 11.1 eV."]}, "run_times": {"this_property": ["HSE06 single point with band energies (52 atoms, 8 k-points, bands at 5 k-points, spin-polarised): 67 s on 32 vCPUs (Intel Xeon).", "r²SCAN+U single point with independent-particle optics (52 atoms, 60 k-points, 30-point k-mesh for the optics, 364 bands, k·p interpolation between the k-points, spin-polarised): 5.0 min on 16 vCPUs (Intel Xeon).", "r²SCAN+U single point with independent-particle optics (52 atoms, 60 k-points, 1 k-point for the optics, 108 empty bands, spin-polarised): 3.1 min on 16 vCPUs (Intel Xeon).", "Together these used 2.8 vCPU-hours."]}}